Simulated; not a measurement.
{"formula": "La2Ni2Pd5In", "space_group": "P4/mbm", "property": "relaxed structure and formation energy", "method": {"name": "r²SCAN", "program": "dft", "known_error": "On alloys and other crystals with few anions or none in our tests, it missed measured formation enthalpies by 0.05 eV per atom and volumes by 1.5% on average. Its competing phases and elements may have used any of our builds. Put on one zero, their energies agreed within 0.13 meV per atom in nine of ten, but about one magnetic run in fifty ended in another state."}, "notes": ["A learned potential took the relaxation's first steps, and DFT finished it. No distortion of lower symmetry was looked for, except any that an order of spins or orbitals brings, so the crystal may be unstable against one.", "The hull is built from a list of measured and predicted phases of these elements, in the same method. Most of those were relaxed by a learned potential and then loosely by DFT, which in a few left the potential's cell as it was.", "In our tests the cohesive energies of 22 transition metals missed by 0.4 eV per atom on average, and a compound carries its elements' errors in proportion.", "The states at the Fermi level are averaged over about 0.1 eV.", "A label such as Pd1 counts that element's sites, in the structure's order.", "Our list of phases has no other structure of this formula, so none was compared."], "values": {"formation_energy_eV_per_atom": -0.656, "energy_above_hull_meV_per_atom": 23, "cohesive_energy_eV_per_atom": 4.66, "band_gap_eV": 0.0, "states_at_fermi_level_per_eV_per_atom": 0.4, "unenhanced_sommerfeld_coefficient_mJ_per_K2_per_mol_of_atoms": 0.95, "density_g_per_cm3": 9.73, "volume_Å3_per_atom": 17.79, "magnetic_order": "none", "dimensions_of_bonding": 3, "is_polar": false, "nearest_neighbours_Å": {"Ni–Pd": 2.6, "La–Ni": 2.67, "Pd–In": 2.89}, "neighbours": {"La": "3 Ni (1 at 2.67 and 2 at 2.83 Å), 10 Pd (2 at 3.05, 4 at 3.17 and 4 at 3.24 Å) and 2 In at 3.48 Å", "Ni": "6 Pd (4 at 2.60 and 2 at 2.63 Å) and 3 La (1 at 2.67 and 2 at 2.83 Å)", "Pd1": "4 Ni at 2.63 Å, 4 Pd at 2.82 Å and 4 La at 3.05 Å", "Pd2": "2 Ni at 2.60 Å, 4 Pd (1 at 2.82, 2 at 2.91 and 1 at 2.94 Å), 2 In at 2.89 Å and 4 La (2 at 3.17 and 2 at 3.24 Å)", "In": "8 Pd at 2.89 Å and 4 La at 3.48 Å"}, "shortest_distances_of_other_pairs_Å": {"Ni–Ni": 3.37, "Ni–In": 3.7}, "lowest_mixture_of_other_formulas": [{"formula": "La4Pd12In", "space_group": "Im-3m", "share_of_atoms": 0.567, "formation_energy_eV_per_atom": -0.834, "structure_is_from": "Alexandria"}, {"formula": "LaNi5", "space_group": "P6/mmm", "share_of_atoms": 0.2, "formation_energy_eV_per_atom": -0.235, "structure_is_from": "the Materials Project"}, {"formula": "LaPd3In2", "space_group": "Pnma", "share_of_atoms": 0.2, "formation_energy_eV_per_atom": -0.795, "structure_is_by_analogy": true}, {"formula": "Ni", "share_of_atoms": 0.033}], "energy_above_that_mixture_meV_per_atom": 23}, "structure": {"cell": {"a": 9.381, "c": 4.043}, "sites": [["La", "4g", 0.1717, 0.6717, 0], ["Ni", "4g", 0.3731, 0.8731, 0], ["Pd", "2c", 0, 0.5, 0.5], ["Pd", "8j", 0.0701, 0.2081, 0.5], ["In", "2a", 0, 0, 0]], "relaxed_in": "r²SCAN", "before_relaxation": {"source": "a calculated one from the Alexandria database", "space_group": "P4/mbm", "cell": {"a": 9.475, "c": 4.072}, "sites": [["La", "4g", 0.1718, 0.6718, 0], ["Ni", "4g", 0.374, 0.874, 0], ["Pd", "2c", 0, 0.5, 0.5], ["Pd", "8j", 0.0705, 0.2079, 0.5], ["In", "2a", 0, 0, 0]]}}, "notes_on_the_results": {"notes": ["The formation energy is relative to double hcp La, ferromagnetic fcc Ni, fcc Pd (ferromagnetic in r²SCAN, unlike the real metal; the moments lower that metal by about 10 meV per Pd atom) and tetragonal In.", "No lower state came from starting with parallel or opposed spins."]}, "run_times": {"relaxation_and_ground_state": ["The learned potential PET-OMat, first guess at the structure, which DFT may not use (20 atoms): 8 s on 4 vCPUs (AMD EPYC).", "r²SCAN single point, 6 runs (20 atoms): from 21 s (24 k-points, spin-polarised) to 48 s (90 k-points, spin-polarised, light settings) on 4 vCPUs (Intel Xeon), summing to 3.1 min.", "r²SCAN single point, 6 runs: from 22 s (20 atoms, 252 k-points) to 78 s (40 atoms, 54 k-points, spin-polarised, light settings) on 16 vCPUs, summing to 4.0 min.", "r²SCAN relaxation (20 atoms, 108 k-points, 5 steps): 24 s on 16 vCPUs (Intel Xeon).", "r²SCAN single point with band energies (20 atoms, 126 k-points, bands at 90 k-points): 28 s on 16 vCPUs (Intel Xeon).", "Together these used 92 vCPU-minutes."]}}